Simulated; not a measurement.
{"formula": "TbCu4In", "space_group": "F-43m", "property": "phonon-limited electrical resistivity", "method": {"name": "An attempt at harmonic phonons and their coupling to the electrons by linear response in r²SCAN, without spin–orbit coupling, and then at the Boltzmann equation, whose result our own script scales to the converged plasma energy", "program": "our DFT code"}, "notes": ["Our DFT code relaxed the crystal again in r²SCAN, where its volume is the same. Linear response gave its harmonic phonons and their coupling to the electrons, on a mesh that stands for a supercell 12 Å wide. The electrons' smearing of 0.4 eV, with which the phonons were calculated, can hide a weak charge-density wave. For the sums over the Fermi surface, the phonons and their coupling were interpolated onto a much denser mesh.", "The 4f moments of Tb, which would scatter the carriers too, are left out.", "The remaining notes are on the crystal's structure and ground state.", "Tb is calculated as trivalent, with its 4f electrons held in the core, so their moment and levels are left out. Its PAW file is pslibrary's, regenerated with an added f projector that was set by agreement with VASP."], "caution": "Some of these results are doubtful; see the notes after them.", "values": {"resistivity_300K_microohm_cm": null}, "structure": {"cell": {"a": 7.178}, "sites": [["Tb", "4a", 0, 0, 0], ["Cu", "16e", 0.6245, 0.6245, 0.6245], ["In", "4c", 0.25, 0.25, 0.25]], "relaxed_in": "r²SCAN", "starting_structure": "a calculated one from the Materials Project"}, "ground_state": {"method": "r²SCAN", "program": "our DFT code", "energy_above_hull_meV_per_atom": 0, "magnetic_order_without_4f_moments": "none"}, "notes_on_the_results": {"notes": ["No value is given. It is a semimetal or a poor metal, with a plasma energy of 0.9 eV in r²SCAN, whose few carriers depend too much on the functional and the mesh.", "The run's numbers follow all the same. They may be far off.", "By the Boltzmann equation, phonons give a perfect crystal 30.0 μΩ cm at 300 K.", "Carriers, in r²SCAN: a plasma energy of 0.91 eV, 0.04 states per eV per atom at the Fermi level, and a root mean square speed of 0.33 × 10⁶ m/s.", "Scattering: λ = 0.04, and λ_tr = 0.05 with each collision counted by how much it turns the current. Half of λ_tr comes from phonons under 11.9 meV. The lifetime, by Drude's formula, is 197 fs.", "In μΩ cm, the resistivity is 1207 λ_tr over the square of the plasma energy in eV, times 0.98 for how fully 300 K excites the phonons, and times 0.45 for the rest: the current favours the states that scatter least, and the bands change within kT of the Fermi level. With only the temperature and the phonons' excitation changed, as in Ziman's formula, it rises by 0.349% per K at 300 K, and falls to 5.80 μΩ cm at 77 K, where that formula errs high. Half of the resistivity at 77 K comes from phonons under 8.6 meV.", "The mean free path, weighted by the current, is 183 nm. A square wire 8 nm wide along an edge of the cubic cell would have 315 μΩ cm, if its walls scatter every electron diffusely. Wires in other directions may differ: in our two tests on cubic metals, they gave up to 7% more in NiAl, and about twice as much in ReO₃.", "By Drude's formula, the resistivity is scaled from the plasma energy on the Fermi surface's mesh to the converged one. The mean free path isn't scaled, and its change with the mesh isn't given. With an eighth of the points on the mesh for the Fermi surface, the resistivity comes out 10% higher, and the wire's differs by under 1%. That is usually mostly the coarser mesh's own error, and no error bar. The density of states on the mesh for the Fermi surface is 7% above the converged one, so λ is probably about as much too high. The figure that is given for the states at the Fermi level is the converged one, and not the mesh's. The phonons' own mesh wasn't refined. At q = (0.5, 0.5, 0.5) in the reciprocal axes of the cell that is given, where a distortion would double the primitive cell, the phonons are merely interpolated, so an instability there could be missed."], "on_the_method": {"known_error": "In our tests it gave 0.35 to 1.6 times the measured resistivities of 37 compounds, and typically 0.85 times, but no crystal in those tests has 4f moments. Those runs had passed the checks that this one failed."}}, "run_times": {"this_property": ["Our DFT code, r²SCAN single point, 2 runs (6 atoms): 5 s (5×5×5 k-mesh) and 9 s (1,024 k-points) on 4 vCPUs (AMD EPYC).", "Our DFT code, r²SCAN relaxation, 2 runs (6 atoms, 4 steps): 7 s (6×6×6 k-mesh) and 9 s (432 k-points) on 4 vCPUs (AMD EPYC).", "Our DFT code, r²SCAN DFPT electron–phonon coupling with its ground state, Boltzmann resistivity and Eliashberg equations (6 atoms, 432 k-points, 16-point q-mesh, 8,192-point fine k- and q-mesh): 3.5 h on 32 vCPUs (Intel Xeon).", "Together these used 111 vCPU-hours."]}}